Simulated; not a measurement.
{"formula": "RbPaF6", "space_group": "Cmme", "property": "lattice thermal conductivity", "of": {"temperature_K": 300}, "method": {"name": "harmonic phonons by finite displacements in r²SCAN+rVV10", "program": "Our DFT code for the forces and phonopy 4.13 for the interpolation, with our own scripts for the force constants and sums", "known_error": "In our tests of r²SCAN, 11 of 136 crystals with a measured structure had an imaginary mode, and in 7 crystals whose lowest mode was at 20i to 73i cm⁻¹, VASP's lay within 9 cm⁻¹ of it."}, "notes": ["Wavevectors q are in the reciprocal axes of the conventional cell. After ≡ comes the shortest equivalent one.", "The vibrations are calculated without spin–orbit coupling, which can shift them with such heavy atoms.", "The remaining notes are on the crystal's structure and ground state.", "Few compounds of Pa have been made, so a missing competing phase is likelier than usual.", "Where empty 5f levels set the gap, that in r²SCAN+rVV10 can be far narrower than a hybrid functional's, and we haven't tested it against measurement.", "With spin–orbit coupling a gap in r²SCAN+rVV10 is usually too narrow, so it needn't be nearer the real one than the gap without."], "structure": {"cell": {"a": 7.912, "b": 10.804, "c": 6.902}, "sites": [["Rb", "4g", 0, 0.25, 0.4826], ["Pa", "4e", 0.25, 0.25, 0], ["F", "8m", 0, 0.1406, 0.0379], ["F", "16o", 0.2239, 0.1341, 0.7552]], "relaxed_in": "r²SCAN+rVV10", "starting_structure": "a calculated one from the Materials Project"}, "values": {"conductivity_W_per_m_K": null}, "ground_state": {"method": "r²SCAN+rVV10", "program": "our DFT code", "energy_above_hull_meV_per_atom": 123, "magnetic_order": "none"}, "notes_on_the_results": {"notes": ["No conductivity was calculated, since the Boltzmann equation needs every phonon to be real.", "There are imaginary modes at 6 of the 6 wavevectors that were calculated. The lowest calculated mode is 88i cm⁻¹ at q = (1, 0, 1/2) ≡ (0, 1, 1/2). It has 94% of its kinetic energy on F. F moves furthest. So the crystal would distort at 0 K, unless zero-point motion prevents it. Heat can make such a structure stable, which harmonic phonons can't show.", "The remaining notes are on the crystal's structure and ground state.", "The crystal lies 123 meV per atom above another structure of this formula, one from our own calculations in space group Cmme too but with its atoms arranged differently."]}, "run_times": {"this_property": ["Our DFT code, r²SCAN+rVV10 single point (16 atoms, 4×4×4 k-mesh): 20 s on 4 vCPUs (AMD EPYC).", "Our DFT code, r²SCAN+rVV10 single point, 64 runs: from 10 s (16 atoms, 4×4×4 k-mesh) to 24 s (32 atoms, 32 k-points) on 16 vCPUs, summing to 18 min.", "Our DFT code, r²SCAN DFPT permittivity and Born charges with their ground state (16 atoms, 36 k-points): 83 s on 16 vCPUs (AMD EPYC).", "phonopy, phonon spectrum and thermal properties from given force constants (16 atoms): 4 s on 4 vCPUs (AMD EPYC).", "phonopy, phonon density of states from given force constants (16 atoms): 2 s on 4 vCPUs (AMD EPYC).", "Together these used 5.1 vCPU-hours."]}}